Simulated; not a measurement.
{"series": "The Σ43 (761)[-111] symmetric tilt boundary in fcc crystals", "what_changes": "the crystal", "about": "These values are gathered from the members' own records, and the series may have further members that aren't given here. A pair of members is compared in the methods that have both. The methods disagree on it if two put it in opposite orders, each by more than any stated margin, and it's otherwise too close to tell if one is within that margin. Signs are counted likewise. A percentage is null where the mean size is within the margin. Agreement between methods doesn't show that they're right.", "quantities": [{"quantity": "the boundary's energy, in J/m²", "methods_and_checks": ["DFT at 0 K in the DFT code, on the lowest form that a search with potentials found, but for any that was set aside. r²SCAN relaxed it, and PBEsol and RPBE are single points, scaled to their own bulk volumes. The parted faces keep the boundary's repeat, with no larger reconstruction, and may keep part of the boundary. This sort missed its lab check, of clean boundaries in metals. The median of three of our higher-energy boundaries stood for a polycrystal. The energies were measured hot, and ours are at 0 K. Works of separation are unchecked."], "members": [{"member": "Al", "note": "With all its atoms free, the cleaved cell's thin grains or its second boundary changed, and r²SCAN's work of separation was 1.40 J/m². So the half of it around that boundary was held, which can leave the work a few per cent high.", "r²SCAN": 0.514, "PBEsol": 0.423, "RPBE": 0.375}, {"member": "Cu", "r²SCAN": 0.727, "PBEsol": 0.756, "RPBE": 0.591}, {"member": "Ir", "note": "The grains are distorted even in their middles (an atom's neighbours lie up to 0.15 Å from their places), so the two boundaries interact. ", "r²SCAN": 1.701, "PBEsol": 1.814, "RPBE": 1.544}, {"member": "Rh", "note": "A lower candidate was set aside, since its grains had distorted to their middles or its relaxation hadn't ended. The grains are distorted even in their middles (an atom's neighbours lie up to 0.17 Å from their places), so the two boundaries interact. ", "r²SCAN": 1.335, "PBEsol": 1.468, "RPBE": 1.2}], "agreement": {"margin": 0.02, "all methods": {"on_each_member's_sign": {"agree": 4, "disagree": 0}, "on_each_pair's_order": {"agree": 6, "disagree": 0}}, "PBEsol against r²SCAN": {"on_each_member's_sign": {"agree": 4, "disagree": 0}, "on_each_pair's_order": {"agree": 6, "disagree": 0}, "mean_difference": 0.046, "mean_absolute_difference_as_percent_of_the_mean_size": 8.6, "mean_absolute_difference_in_changes_between_members_as_percent_of_their_mean_size": 18.1}, "RPBE against r²SCAN": {"on_each_member's_sign": {"agree": 4, "disagree": 0}, "on_each_pair's_order": {"agree": 6, "disagree": 0}, "mean_difference": -0.142, "mean_absolute_difference_as_percent_of_the_mean_size": 13.3, "mean_absolute_difference_in_changes_between_members_as_percent_of_their_mean_size": 1.7}}}, {"quantity": "the work of separation, in J/m²", "methods_and_checks": ["DFT at 0 K in the DFT code, on the lowest form that a search with potentials found, but for any that was set aside. r²SCAN relaxed it, and PBEsol and RPBE are single points, scaled to their own bulk volumes. The parted faces keep the boundary's repeat, with no larger reconstruction, and may keep part of the boundary. This sort missed its lab check, of clean boundaries in metals. The median of three of our higher-energy boundaries stood for a polycrystal. The energies were measured hot, and ours are at 0 K. Works of separation are unchecked."], "members": [{"member": "Al", "note": "With all its atoms free, the cleaved cell's thin grains or its second boundary changed, and r²SCAN's work of separation was 1.40 J/m². So the half of it around that boundary was held, which can leave the work a few per cent high.", "r²SCAN": 1.75, "PBEsol": 1.92, "RPBE": 1.46}, {"member": "Cu", "r²SCAN": 3.03, "PBEsol": 3.19, "RPBE": 2.13}, {"member": "Ir", "note": "The grains are distorted even in their middles (an atom's neighbours lie up to 0.15 Å from their places), so the two boundaries interact. ", "r²SCAN": 4.64, "PBEsol": 4.97, "RPBE": 3.77}, {"member": "Rh", "note": "A lower candidate was set aside, since its grains had distorted to their middles or its relaxation hadn't ended. The grains are distorted even in their middles (an atom's neighbours lie up to 0.17 Å from their places), so the two boundaries interact. ", "r²SCAN": 4.05, "PBEsol": 4.42, "RPBE": 3.19}], "agreement": {"margin": 0.04, "all methods": {"on_each_member's_sign": {"agree": 4, "disagree": 0}, "on_each_pair's_order": {"agree": 6, "disagree": 0}}, "PBEsol against r²SCAN": {"on_each_member's_sign": {"agree": 4, "disagree": 0}, "on_each_pair's_order": {"agree": 6, "disagree": 0}, "mean_difference": 0.258, "mean_absolute_difference_as_percent_of_the_mean_size": 7.6, "mean_absolute_difference_in_changes_between_members_as_percent_of_their_mean_size": 8.2}, "RPBE against r²SCAN": {"on_each_member's_sign": {"agree": 4, "disagree": 0}, "on_each_pair's_order": {"agree": 6, "disagree": 0}, "mean_difference": -0.73, "mean_absolute_difference_as_percent_of_the_mean_size": 21.7, "mean_absolute_difference_in_changes_between_members_as_percent_of_their_mean_size": 19.0}}}, {"quantity": "the excess volume, in Å³/Å²", "methods_and_checks": ["DFT at 0 K in the DFT code, on the lowest form that a search with potentials found, but for any that was set aside. r²SCAN relaxed it, and PBEsol and RPBE are single points, scaled to their own bulk volumes. The parted faces keep the boundary's repeat, with no larger reconstruction, and may keep part of the boundary. This sort missed its lab check, of clean boundaries in metals. The median of three of our higher-energy boundaries stood for a polycrystal. The energies were measured hot, and ours are at 0 K. Works of separation are unchecked."], "members": [{"member": "Al", "note": "With all its atoms free, the cleaved cell's thin grains or its second boundary changed, and r²SCAN's work of separation was 1.40 J/m². So the half of it around that boundary was held, which can leave the work a few per cent high.", "r²SCAN": 0.32}, {"member": "Cu", "r²SCAN": 0.22}, {"member": "Ir", "note": "The grains are distorted even in their middles (an atom's neighbours lie up to 0.15 Å from their places), so the two boundaries interact. ", "r²SCAN": 0.29}, {"member": "Rh", "note": "A lower candidate was set aside, since its grains had distorted to their middles or its relaxation hadn't ended. The grains are distorted even in their middles (an atom's neighbours lie up to 0.17 Å from their places), so the two boundaries interact. ", "r²SCAN": 0.24}]}]}